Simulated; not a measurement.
{"formula": "YNiCuIn", "space_group": "F-43m", "property": "Bader charges", "method": {"name": "r²SCAN, with Bader's analysis of the density", "program": "our DFT code", "known_error": "In our tests on over 100 crystals, our DFT code's and VASP's mean charges of an element differed by 0.01 e in the median, and by about 0.3 e at most, in perchlorates, where our DFT code's match a calculation with all the electrons."}, "notes": ["A Bader charge is not an oxidation state: in a salt it's usually smaller, and in an alloy it also counts how the atoms share the space.", "Our own script averages the atoms' charges, and gives any maximum of the density on a bond between two like atoms of a non-metal or metalloid to those atoms.", "Electrons between the atoms, as in an electride, count as an atom's unless the density has a maximum there."], "structure": {"cell": {"a": 6.533}, "sites": [["Y", "4a", 0, 0, 0], ["Ni", "4c", 0.25, 0.25, 0.25], ["Cu", "4d", 0.75, 0.75, 0.75], ["In", "4b", 0.5, 0.5, 0.5]], "relaxed_in": "r²SCAN", "starting_structure": "a calculated one from the Open Quantum Materials Database"}, "values": {"mean_charges_e": {"Y": 1.58, "Ni": -0.82, "Cu": -0.6, "In": -0.16}, "mean_basin_volumes_Å3": {"Y": 14.4, "Ni": 17.7, "Cu": 16.9, "In": 20.7}}, "ground_state": {"method": "r²SCAN", "program": "our DFT code", "energy_above_hull_meV_per_atom": 100, "magnetic_order": "none"}, "run_times": {"this_property": ["Our DFT code, r²SCAN single point with Bader charges (4 atoms, 15×15×15 k-mesh): 25 s on 4 vCPUs (Intel Xeon)."]}}